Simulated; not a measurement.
{"formula": "GdAt2Cl", "space_group": "C2/m", "property": "relaxed structure and formation energy", "method": {"name": "r²SCAN+rVV10", "program": "our DFT code", "known_error": "On layered crystals in our tests, it missed measured formation enthalpies by 0.08 eV per atom and volumes by 1.9% on average."}, "notes": ["DFT took every step of the relaxation. No distortion of lower symmetry was looked for, except any that an order of spins or orbitals brings, so the crystal may be unstable against one.", "The values with spin–orbit coupling rest on a further run, with no atom moved and the spins started along c. All the others leave it out. In our tests on six compounds, our DFT code and VASP differed by 0.01 eV per atom on average in the coupling's effect on the formation energy.", "The hull is built from a list of measured and predicted phases of these elements, in the same method. Most of those were relaxed by a learned potential and then loosely by DFT, which in a few left the potential's cell as it was.", "Our list of phases has no other structure of this formula, so none was compared.", "Nearly all the compounds of At from which the hull is built are copies of like elements' compounds, so a missing competing phase is likelier than usual.", "Spin–orbit coupling, left out unless a result names it, is strong in At. In our r²SCAN tests it raised four astatides' formation energies by 0.2 eV per At atom, lowered KAtF₄'s by as much, and narrowed the astatides' gaps by up to 0.9 eV.", "Astatine has no stable isotope, so this crystal is radioactive.", "The gap in r²SCAN+rVV10 is typically 20 to 30% too narrow, by our tests.", "With spin–orbit coupling a gap in r²SCAN+rVV10 is usually too narrow, so it needn't be nearer the real one than the gap without.", "r²SCAN+rVV10 can choose the wrong magnetic order, or give one to a crystal that really has none."], "structure": {"cell": {"a": 7.669, "b": 12.645, "c": 7.481, "beta": 108.51}, "sites": [["Gd", "4g", 0, 0.1597, 0], ["At", "8j", 0.2509, 0.1664, 0.7406], ["Cl", "4i", 0.1895, 0, 0.209]], "relaxed_in": "r²SCAN+rVV10", "before_relaxation": {"source": "a guess, made by putting other elements into another crystal's structure, with its cell estimated from like compounds, by learned potentials and a fit to DFT's volumes", "space_group": "C2/m", "cell": {"a": 7.596, "b": 12.605, "c": 7.748, "beta": 108.76}, "sites": [["Gd", "4g", 0, 0.1609, 0], ["At", "8j", 0.2442, 0.1756, 0.7614], ["Cl", "4i", 0.1794, 0, 0.1968]]}}, "values": {"formation_energy_eV_per_atom": -1.726, "energy_above_hull_meV_per_atom": 45, "band_gap_eV": 2.08, "gap_is_direct": true, "least_direct_gap_eV": 2.08, "density_g_per_cm3": 5.92, "volume_Å3_per_atom": 43.0, "magnetic_order": "antiferromagnetic", "kind_of_order_is_decided_in_this_method": true, "net_moment_μB_per_formula_unit": 0.0, "formation_energy_with_spin_orbit_eV_per_atom": -1.629, "band_gap_with_spin_orbit_eV": 1.46, "dimensions_of_bonding": 2, "is_polar": false, "nearest_neighbours_Å": {"Gd–Cl": 2.68, "Gd–At": 3.14}, "neighbours": {"Gd": "2 Cl at 2.68 Å (82° apart) and 4 At (2 at 3.14 and 2 at 3.15 Å) [GdCl₂At₄ octahedron, angles 82 to 93°]", "At": "2 Gd at 3.14 and 3.15 Å (90° apart)", "Cl": "2 Gd at 2.68 Å (98° apart)"}, "lowest_mixture_of_other_formulas": [{"formula": "GdAt3", "space_group": "R-3", "share_of_atoms": 0.667, "formation_energy_eV_per_atom": -1.312, "structure_is_by_analogy": true}, {"formula": "GdCl3", "space_group": "P6_3/m", "share_of_atoms": 0.333, "formation_energy_eV_per_atom": -2.69, "structure_is_from": "the Materials Project"}], "energy_above_that_mixture_meV_per_atom": 45}, "notes_on_the_results": {"notes": ["The strongest bonds, judged by their lengths, form layers, and the shortest contact between those is At–At at 4.17 Å.", "The formation energy is relative to ferromagnetic hcp Gd, solid At₂ (a calculated form, as the solid has never been made) and Cl₂ molecules.", "The relaxed crystal is itself among the listed phases, one built by analogy with a form of GdI₂Cl.", "The band gap is direct, at the zone-boundary point k = (0, 1, 0). The conduction bands are as low at the zone-boundary point k = (0, 1, 0.5), to within 0.01 eV. Here k is in the reciprocal axes of the conventional cell."]}, "run_times": {"relaxation_and_ground_state": ["Our DFT code, r²SCAN+rVV10 single point, 8 runs (8 atoms, spin-polarised): from 69 s (30 k-points, light settings) to 96 s (36 k-points, light settings) on 4 vCPUs (Intel Xeon), summing to 11 min.", "Our DFT code, r²SCAN+rVV10 single point, 10 runs (16 atoms, spin-polarised, light settings): from 15 s (15 k-points) to 64 s (18 k-points) on 16 vCPUs, summing to 4.7 min.", "Our DFT code, r²SCAN+rVV10 relaxation, unconverged (8 atoms, 3×3×3 k-mesh, spin-polarised, 30 steps): 4.7 min on 16 vCPUs (Intel Xeon).", "Our DFT code, r²SCAN+rVV10 relaxation, 3 runs (8 atoms, spin-polarised): from 30 s (3×3×3 k-mesh, 2 steps) to 7.8 min (5×5×5 k-mesh, 8 steps) on 16 vCPUs (Intel Xeon), summing to 13 min.", "Our DFT code, r²SCAN+rVV10 single point with band energies, 2 runs (8 atoms, 5×5×5 k-mesh, spin-polarised): 1.7 min (bands at 28 k-points) and 2.6 min (bands at 78 k-points) on 16 vCPUs (Intel Xeon).", "Our DFT code, r²SCAN+rVV10 single point with band energies (8 atoms, 3×3×3 k-mesh, bands at 10 k-points, spin-polarised): 3.6 min on 4 vCPUs (Intel Xeon).", "Our DFT code, r²SCAN+rVV10+SOC single point with band energies, 2 runs (8 atoms, 3×3×3 k-mesh): 3.5 min (bands at 10 k-points) and 17 min (with a search for the band edges over many further k-points) on 16 vCPUs (Intel Xeon).", "Together these used 14 vCPU-hours."]}}